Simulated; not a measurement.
{"formula": "BaYAgSe3", "space_group": "P2_1/m", "property": "surface energy and band edges", "of": {"face": "(0 0 1)", "termination": "Se, with YSe at 0.26 Å beneath it as cut"}, "method": {"name": "r²SCAN+rVV10 on a slab, with HSE06 for the band edges that are marked so", "program": "dft", "known_error": "In our tests on ten faces, ionisation energies were on average 0.4 eV off in HSE06 and 0.8 in r²SCAN, and up to 1.1 and 1.7 too low (MgO), and seven faces' affinities 0.3 and 0.4 eV off on average, and up to 0.9 and 1.2; the surface energy is untested."}, "notes": ["The cut breaks 5.5 Ba–Se (3.43 Å) and 5.5 Y–Se (2.87 Å) bonds per nm², for the two new faces together.", "The slab is bare and stoichiometric. A learned potential (PET-OMat) chose its cut and starting positions, from which r²SCAN+rVV10 relaxed it, with its middle held. A reconstruction may have been missed.", "The remaining notes are on the crystal's structure and ground state.", "r²SCAN+rVV10 puts Cu's and Ag's filled d levels too high, so such a compound's gap is typically 0.6 to 1.1 eV too narrow, and can close."], "values": {"surface_energy_J_per_m2": 0.56, "ionisation_energy_eV": 5.19, "electron_affinity_eV": 3.98, "ionisation_energy_hse06_eV": 5.47, "electron_affinity_hse06_eV": 3.77, "gap_at_face_eV": 1.21, "tensile_surface_stress_averaged_over_directions_N_per_m": 1.2, "outer_atoms_move_out_from_slab_middle_A": {"Se": 0.05}}, "structure": {"cell": {"a": 8.602, "b": 4.232, "c": 9.459, "beta": 105.95}, "sites": [["Ag", "2e", 0.0858, 0.25, 0.0883], ["Ba", "2e", 0.207, 0.25, 0.7493], ["Y", "2e", 0.6787, 0.25, 0.6587], ["Se", "2e", 0.1033, 0.25, 0.3721], ["Se", "2e", 0.5503, 0.25, 0.3448], ["Se", "2e", 0.7471, 0.25, 0.9718]], "relaxed_in": "r²SCAN+rVV10", "starting_structure": "a calculated one from the Alexandria database", "slab": {"atoms": 36, "thickness_A": 27.3, "surface_cell": {"a": 4.23, "b": 8.6, "gamma": 90.0}}}, "ground_state": {"method": "r²SCAN+rVV10", "program": "dft", "energy_above_hull_meV_per_atom": 8, "magnetic_order": "none"}, "notes_on_the_results": {"notes": ["The remaining notes are on the crystal's structure and ground state.", "The crystal lies 8 meV per atom above another structure of this formula, a measured one (COD 1509225) in space group Cmcm."]}, "run_times": {"this_property": ["The learned potential PET-OMat, first guess at the structure, which DFT may not use (12 atoms): 12 s on 4 vCPUs (AMD EPYC).", "The learned potential PET-OMat, screening and relaxations of candidate slabs, 3 runs (at most 128 atoms): from 43 s (1 face) to 3.0 min (13 faces) on 16 vCPUs (AMD EPYC), summing to 4.7 min.", "r²SCAN+rVV10 relaxation in a fixed cell, 6 runs (8 k-points, cell with vacuum): from 24 s to 46 s (both of those: 24 atoms, 5 steps) on 16 vCPUs (Intel Xeon), summing to 3.8 min.", "r²SCAN+rVV10 single point, 6 runs (cell with vacuum): from 17 s (24 atoms, 15 k-points) to 37 s (24 atoms, 10 k-points) on 16 vCPUs (Intel Xeon), summing to 2.8 min.", "r²SCAN+rVV10 single point, 6 runs: from 18 s (12 atoms, 45 k-points) to 43 s (24 atoms, 6 k-points, cell with vacuum) on 4 vCPUs (Intel Xeon), summing to 2.8 min.", "r²SCAN+rVV10 single point with band energies, 3 runs (36 atoms, cell with vacuum): from 67 s (15 k-points, bands at 26 k-points) to 1.7 min (10 k-points, bands at 21 k-points) on 16 vCPUs (Intel Xeon), summing to 4.2 min.", "r²SCAN+rVV10 single point with band energies, 2 runs (12 atoms, bands at 1 k-point): 15 s (30 k-points) and 20 s (48 k-points) on 4 vCPUs (Intel Xeon).", "HSE06 single point with band energies (12 atoms, 48 k-points, bands at 1 k-point): 33 s on 16 vCPUs (Intel Xeon).", "HSE06 single point, 3 runs (24 atoms, 6 k-points, cell with vacuum): 53 s to 1.8 min each on 16 vCPUs (Intel Xeon), summing to 3.7 min.", "Together these used 5.5 vCPU-hours.", "These runs were for 3 cuts of its faces together."]}}